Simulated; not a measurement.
{"formula": "CuS", "space_group": "P6_3/mmc", "property": "the optical frequencies, with the atoms that move in each", "method": {"name": "lattice dynamics at Γ, starting from the crystal as relaxed in BEEF-vdW", "program": "VASP 6.6.1", "run_in": "BEEF-vdW", "as_run": ["VASP calculated the vibrations at Γ from displacements in BEEF-vdW, for the relaxed crystal."], "in_general": "The harmonic frequencies at the zone centre of the primitive cell are calculated in the ground state's own method and magnetic order, for a metal or an insulator. They leave out the longitudinal shift, anharmonicity and the rest of the zone, so they can't show that a crystal is stable. Against 15 or more crystals' measurements, r²SCAN's and HSE06's highest frequency was typically 2 or 3% off, more if soft. Our DFT code gives the force constants, or VASP the forces on displaced atoms, from which our own scripts take them. The scripts impose the crystal's symmetry and the acoustic sum rule, and find the modes."}, "notes": ["VASP calculated the vibrations at Γ from displacements in BEEF-vdW, for the relaxed crystal."], "caution": "Some of these results are doubtful; see the notes after them.", "structure": {"cell": {"a": 3.843, "c": 16.678}, "sites": [["Cu", "2c", "1/3", "2/3", 0.25], ["Cu", "4f", "1/3", "2/3", 0.606], ["S", "2d", "1/3", "2/3", 0.75], ["S", "4e", 0, 0, 0.0632]], "relaxed_in": "BEEF-vdW", "starting_structure": "a measured one from the Crystallography Open Database"}, "values": {"lowest_optical_vibration_at_Γ_in_cm⁻¹": 11, "highest_vibration_at_Γ_without_the_longitudinal_shift_in_cm⁻¹": 431}, "notes_on_the_results": {"notes": ["Optical vibrations at Γ in cm⁻¹, each with the element that has the largest share of its kinetic energy: 11 (×2, 68% Cu), 17 (×2, 70% Cu), 26 (×2, 68% Cu), 39 (100% Cu), 40 (93% Cu), 61 (×2, 81% Cu), 63 (×2, 81% Cu), 97 (90% Cu), 97 (79% Cu), 128 (100% Cu), 168 (61% S), 194 (79% S), 208 (×2, 68% S), 209 (×2, 68% S), 221 (90% S), 240 (×2, 81% S), 241 (×2, 81% S), 242 (99% S), 322 (×2, 68% S), 323 (×2, 68% S), 430 (100% S), 431 (100% S).", "The lowest frequency is too near zero to tell whether the crystal would distort, since for such a vibration a real one under 20 cm⁻¹ can't be told from an imaginary one.", "Each element's frequency in cm⁻¹, if one of its atoms moved in every primitive cell, all in step, with the other atoms held, as a root mean square over sites and directions: Cu 131 and S 249. That leaves out the forces between an atom and its own copies, the nearest 3.8 Å away, so an atom that moved alone could be far faster. The root mean square of all the frequencies at Γ, with the three acoustic ones as zero, is 199 cm⁻¹."], "on_the_method": {"caveats": ["The lowest frequency is too near zero to tell whether the crystal would distort, since for such a vibration a real one under 20 cm⁻¹ can't be told from an imaginary one."]}}, "run_times": {"this_calculation": ["VASP, BEEF-vdW forces in one displaced cell for Γ phonons, 12 runs (12 atoms, 507 k-points): 3.4 to 12 min each on 16 vCPUs, summing to 91 min."]}}